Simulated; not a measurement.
{"step": "Hf(CH3O)(MeCp)(CH3)* → Hf(MeCp)(CH3)* + CH3O*", "abbreviations": {"MeCp": "methylcyclopentadienyl, C6H7"}, "face": "HfSi(210)", "about": "Part of a network of reactions for the thermal atomic layer deposition of HfSi on itself. The slab was cut from the crystal at rev-vdW-DF2's lattice (a = 6.878, b = 3.778, c = 5.234 Å), and is 6.0 Å thick, with its lowest 42% of atoms held and Si outermost. In rev-vdW-DF2 it had the lowest surface energy of 39 endings of 9 low-index faces that aren't polar, each in its smallest cell, at chemical potentials midway between those of the film's equilibria with its two neighbouring solids. In rev-vdW-DF2's tests of this slab with Cl, CO and an adatom, a finer k-mesh than the energies' moved an energy of adsorption by up to 0.004 eV (0.2%), a wider cell (where the site was the same) by 0.009 eV (0.5%), and more held layers by 0.07 eV (4.1%), where the percentages are of those energies' mean size.", "method": "Plane-wave PAW DFT in our DFT code. rev-vdW-DF2 made the structures and vibrations, from starts that learned potentials proposed, and r²SCAN+rVV10, optB88-vdW and RPBE are single points on those structures. optB88-vdW is close kin to rev-vdW-DF2, so their agreement shows little, and RPBE has no dispersion, so it binds large fragments too weakly. A star marks what is adsorbed. Each fragment is alone in its cell on a clean face, where a film that grows is crowded and rough. Energies are electronic, with no zero-point energy unless they say so. The slab is Hf48Si48, with its lowest 40 atoms held, in a cell of 2.14 nm² by 25 Å, with a dipole correction. Its k-mesh is 2×2 shifted for structures and 2×2 shifted for energies, which are extrapolated from a Gaussian smearing of 0.2 eV. Each energy had a search for lower electronic states. rev-vdW-DF2's also tested for a magnet, and the other methods have spin only where it found one. Wavenumbers are with the slab held still, so by the reduced mass the stretch of a bond to one of its atoms is too low, by up to about half where that atom is much the lighter. Reactants and products are each at their lowest found, and apart, from runs that aren't among those timed here. Atoms count as bonded within 1.22 times the sum of their covalent radii plus 0.1 Å, and hollows of different stacking aren't told apart.", "search": "The learned potential PET-MAD began 18 scans and 40 guesses with the bonds half made, and refined the lowest, which it also tried at 24 other places. Another learned potential climbed from 32 copies of the lowest tops. DFT tried 5 of the lowest paths, and a lower one may exist. Moves between sites and conformers are taken to be faster than the step. One calculator jumped between all these structures, which is the likely cause of any warning on its trajectory's energy.", "known_errors": ["Against 15 barriers of small molecules on Ru, Rh, Ir and NiAl, derived from measurements (three are those of functionals that match molecular beams, one of them RPBE), the mean absolute error was 0.41 eV (46% of the mean size) in rev-vdW-DF2, 0.50 (55%) in r²SCAN+rVV10, 0.35 (39%) in optB88-vdW and 0.16 (18%) in RPBE. On average rev-vdW-DF2 put the 7 from the gas 0.56 eV (77%) too low, the 5 splittings on the surface 0.29 eV (31%) too low and the 3 recombinations 0.28 eV (22%) too high. In rev-vdW-DF2, 29 differences between them of over 0.2 eV (0.87 on average) were 58% off, and 86% had the right sign. So rev-vdW-DF2 missed our pass mark (0.2 eV and 25%, with differences under 50% off and 85% right in sign). RPBE met it. Trends between faces are barely tested. No measured case had a halogen, a precursor or a large ligand, or was on Mo or a silicide.", "In all 26 whole reactions that were checked against tabulated enthalpies (of metal halides, carbonyls and RuO₄), all four methods put the way from the gaseous precursor to the film too far uphill, by a mean 1.6 to 1.9 eV a molecule (47% to 57% of the mean size). Their spread doesn't show this error, and how it's shared among the steps is unknown.", "A random 162 steps were searched again on PET-MAD alone, about three times as hard and from another seed. In rev-vdW-DF2 its top was over 0.1 eV lower (about 14% of a typical barrier) in 24, and that much higher in 11. Only 10 of the lower ones were converged saddles that lead to the products, and those were at most 0.5 eV lower.", "As a test of the program alone, VASP made r²SCAN+rVV10 single points on the same structures for 1099 steps of smaller fragments without spin. Its barriers differed from our DFT code's by a mean 0.004 eV (0.6% of their mean size), and by at most 0.03."], "outcome": "The top is a saddle that was converged on DFT's forces, with a negative curvature along its mode. DFT relaxations from its two sides gave the structures before and after it. Those could stop at 0.05 eV/Å, so either may be a shelf and no true minimum.", "top_above_the_reactants_eV": {"rev-vdW-DF2": 1.28, "r²SCAN+rVV10": 1.42, "optB88-vdW": 1.32, "RPBE": 1.34, "range": "0.14 eV, 10% of their mean size (0.14 eV without RPBE)"}, "reaction_energy_eV": {"rev-vdW-DF2": 0.6, "r²SCAN+rVV10": 0.71, "optB88-vdW": 0.64, "RPBE": 0.25, "range": "0.46 eV, 84% of their mean size (0.11 eV without RPBE)", "signs": "agree"}, "rates": {"about": "By transition-state theory, at kT/h over the highest in free energy of the top and the two sides, with no tunnelling, diffusion or count of equivalent paths. Where two fragments meet, a constant is per site, and is to be multiplied by both coverages. The adsorbate's atoms vibrate harmonically on a rigid slab, with imaginary modes and those under 50 cm⁻¹ raised to that, which understates the entropy of what is loosely bound.", "°C": [200, 300, 400], "forward": {"rev-vdW-DF2_zero_point_change_to_the_top_eV": -0.04, "rev-vdW-DF2_prefactor_over_the_top_at_300_°C_per_s": "3.7e+12", "log10_rate_constant_per_s": {"rev-vdW-DF2": [-0.7, 1.6, 3.3], "r²SCAN+rVV10": [-2.2, 0.4, 2.3], "optB88-vdW": [-1.1, 1.3, 3.0], "RPBE": [-1.4, 1.1, 2.8], "range": [1.5, 1.2, 1.0], "range_without_RPBE": [1.5, 1.2, 1.0]}}, "backward": {"rev-vdW-DF2_zero_point_change_to_the_top_eV": -0.02, "rev-vdW-DF2_prefactor_over_the_top_at_300_°C_per_s": "2.7e+11", "log10_rate_constant_per_s": {"rev-vdW-DF2": [4.4, 5.7, 6.5], "r²SCAN+rVV10": [4.2, 5.4, 6.3], "optB88-vdW": [4.4, 5.7, 6.5], "RPBE": [0.0, 2.0, 3.4], "range": [4.4, 3.7, 3.1], "range_without_RPBE": [0.2, 0.3, 0.2]}}}, "in_rev-vdW-DF2": {"apart": {"Hf(CH3O)(MeCp)(CH3)*": "Hf to 3 Hf and 2 Si; H to 1 Hf; O to 1 Hf", "Hf(MeCp)(CH3)*": "Hf to 3 Hf and 2 Si; C to 1 Hf (×2); H to 1 Hf", "CH3O*": "O to 1 Hf"}, "along_the_path": {"before": {"eV_against_the_top_on_the_structures_mesh": -1.03, "parting_Hf1–O23_Å": 2.05, "bonded": "Hf to 3 Hf and 2 Si; C to 1 Hf; H to 1 Hf; O to 1 Hf"}, "top": {"eV_against_the_top_on_the_structures_mesh": 0.0, "parting_Hf1–O23_Å": 3.09, "bonded": "Hf to 4 Hf and 2 Si; C to 1 Hf (×2); H to 1 Hf; O to 2 Hf"}, "after": {"eV_against_the_top_on_the_structures_mesh": -0.2, "parting_Hf1–O23_Å": 3.96, "bonded": "Hf to 4 Hf and 2 Si; C to 1 Hf; H to 1 Hf; O to 2 Hf"}}, "at_the_top": {"bonds_to_the_slab_Å": {"Hf1–Si(s)": [2.59, 2.7], "Hf1–Hf(s)": [3.27, 3.31, 3.5, 3.73], "C2–Hf(s)": [2.48], "H5–Hf(s)": [2.21], "C17–Hf(s)": [2.86], "O23–Hf(s)": [2.23, 2.46]}, "own_bonds_Å": {"Hf1–C2": 2.37, "Hf1–C10": 2.54, "C6–C10": 1.5, "Hf1–C11": 2.5, "C10–C11": 1.42, "Hf1–C13": 2.5, "C11–C13": 1.43, "Hf1–C15": 2.48, "C13–C15": 1.41, "Hf1–C17": 2.47, "C10–C17": 1.43, "C15–C17": 1.44, "C19–O23": 1.44}, "bader_charge_e": -0.35, "bader_charges_e": {"Hf1": 1.61, "C2": -0.59, "C6": 0.04, "C10": -0.1, "C11": -0.18, "C13": -0.13, "C15": -0.16, "C17": -0.26, "C19": 0.45, "O23": -1.19}, "work_function_eV": {"clean": 4.4, "with_it": 3.8}, "d_band_centre_of_the_bonded_atoms_when_clean_eV": 1.41, "largest_move_of_a_slab_atom_Å": 0.33, "wavenumbers_cm-1": "93i 49 53 61 87 105 121 124 129 140 151 187 207 247 257 277 282 285 307 324 342 358 509 587 596 614 622 780 791 830 872 891 937 952 957 972 1004 1023 1061 1114 1125 1182 1218 1238 1312 1326 1355 1374 1384 1399 1402 1418 1427 1432 1435 1458 2712 2868 2870 2880 2923 2949 2954 2978 2990 2997 3113 3134 3151", "structure_Å": "Hf1 0.00 0.00 1.56; C2 -1.32 1.87 2.17; H3 -1.98 1.25 2.80; H4 -0.66 2.44 2.84; H5 -2.05 2.65 1.81; C6 0.94 -3.22 3.02; H7 -0.11 -3.53 2.92; H8 1.51 -3.65 2.18; H9 1.33 -3.66 3.95; C10 1.09 -1.73 3.07; C11 0.33 -0.84 3.88; H12 -0.52 -1.13 4.50; C13 0.92 0.45 3.83; H14 0.58 1.33 4.37; C15 2.02 0.40 2.94; H16 2.68 1.21 2.67; C17 2.11 -0.94 2.44; H18 2.99 -1.37 1.92; C19 -3.42 -1.82 2.24; H20 -3.71 -0.79 2.49; H21 -2.97 -2.29 3.13; H22 -4.33 -2.38 1.97; O23 -2.46 -1.83 1.17; Si(s) 0.00 0.21 -1.02; Hf(s) -2.55 -0.69 -0.75; Hf(s) 1.91 2.13 -0.84; Hf(s) 2.42 -1.10 -0.40; Hf(s) -1.32 2.38 -0.26; Si(s) -0.04 -2.12 -0.12; Hf(s) -2.16 -3.78 -0.30"}}, "notes": ["Whatever has over nine atoms other than H is in a wider cell than the rest. Each energy is taken against its own cell's clean slab."], "run_times": ["a search for a fragment's poses with the learned potential PET-MAD (119 atoms): 1,293 s on 16 vCPUs (Intel Xeon).", "a search for a step's saddles with the learned potential PET-MAD (119 atoms): 1,867 s on 16 vCPUs (AMD EPYC).", "rev-vdW-DF2 search for a saddle and its ends in our DFT code, with the learned potential PET-MAD choosing the steps, 2 runs (119 atoms): 1,509 to 10,232 s each on 16 vCPUs (AMD EPYC, Intel Xeon).", "rev-vdW-DF2 relaxation of a slab in our DFT code (96 atoms): 89 s on 16 vCPUs (AMD EPYC).", "rev-vdW-DF2 single point on a slab in our DFT code, with a search for lower electronic states, 3 runs (96 to 119 atoms): 130 to 426 s each on 16 vCPUs (AMD EPYC, Intel Xeon).", "r²SCAN+rVV10 single point on a slab in our DFT code, with a search for lower electronic states, 2 runs (96 to 119 atoms): 315 to 327 s each on 16 vCPUs (AMD EPYC, Intel Xeon).", "optB88-vdW single point on a slab in our DFT code, with a search for lower electronic states, 2 runs (96 to 119 atoms): 135 to 138 s each on 16 vCPUs (Intel Xeon).", "RPBE single point on a slab in our DFT code, with a search for lower electronic states, 2 runs (96 to 119 atoms): 66 to 81 s each on 16 vCPUs (AMD EPYC).", "searches for saddles and their ends with a learned potential, and not DFT (119 atoms): 36 s on one shared H100.", "rev-vdW-DF2 force constants of an adsorbate by finite differences in our DFT code, 4 runs (119 atoms): 1,625 to 2,898 s each on 16 vCPUs (AMD EPYC, Intel Xeon)."]}